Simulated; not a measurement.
{"formula": "SrBiGaO4", "space_group": "Cmcm", "property": "effective masses", "method": {"name": "r²SCAN without spin–orbit coupling or phonons, as the bare bands' conductivity masses, averaged over each edge's carriers at 300 K", "program": "The DFT code and BoltzTraP2 26.3.1", "known_error": "Without spin–orbit coupling, masses in compounds of Tl, Pb, Bi, Po or At can be far off, and in our tests on two lead chalcogenides were about four times the measured ones or more."}, "notes": ["A carrier's mass is the harmonic mean over directions.", "The distance to the next band is the least at one k-point, among the states within 0.1 eV of the edge.", "Spin–orbit coupling on its heavy atoms can change the masses markedly.", "Coordinates of k are in the reciprocal axes of the conventional cell.", "The remaining notes are on the crystal's structure and ground state.", "With spin–orbit coupling a gap in r²SCAN is usually too narrow, so it needn't be nearer the real one than the gap without."], "structure": {"cell": {"a": 6.179, "b": 9.577, "c": 7.538}, "sites": [["Sr", "4a", 0, 0, 0], ["Bi", "4c", 0, 0.3252, 0.25], ["Ga", "4c", 0, 0.6396, 0.25], ["O", "8f", 0, 0.2622, 0.5464], ["O", "8g", 0.2205, 0.4983, 0.25]], "relaxed_in": "r²SCAN", "starting_structure": "a calculated one from the Alexandria database"}, "values": {"electron_mass_mₑ": 0.76, "electron_masses_by_direction_mₑ": {"along b": 0.56, "along c": 0.64, "along a": 1.7}, "electron_density_of_states_mass_mₑ": 0.85, "effective_density_of_conduction_states_at_300_K_per_cm3": 2e+19, "conduction_bottom_at": "zone-boundary point k = (0, 1, 0)", "distance_to_the_next_conduction_band_eV": 0.45, "hole_mass_mₑ": 0.72, "hole_masses_by_direction_mₑ": {"along c": 0.28, "along b": 2.2, "along a": 6.7}, "hole_density_of_states_mass_mₑ": 2.6, "effective_density_of_valence_states_at_300_K_per_cm3": 1e+20, "valence_top_at": "near k = (0.03, 0.98, 0.46)", "distance_to_the_next_valence_band_eV": 0.0}, "ground_state": {"method": "r²SCAN", "program": "dft", "energy_above_hull_meV_per_atom": 106, "magnetic_order": "none"}, "notes_on_the_results": {"notes": ["The remaining notes are on the crystal's structure and ground state.", "Without spin–orbit coupling, a wide gap in r²SCAN of an oxide of Bi is typically within about 10% of the measured edge of absorption."]}, "run_times": {"this_property": ["r²SCAN single point with band energies, 2 runs (14 atoms, 48 k-points): 8 s (bands at 1 k-point) and 17 s (bands at 52 k-points) on 4 vCPUs (AMD EPYC).", "r²SCAN single point with band energies, 5 runs (14 atoms, 48 k-points): from 10 s (bands at 254 k-points) to 14 s (bands at 320 k-points) on 16 vCPUs (AMD EPYC), summing to 60 s.", "BoltzTraP2, band interpolation and Boltzmann transport (14 atoms, 4 bands, 767 irreducible k-points): 23 s on 4 vCPUs (AMD EPYC).", "Together these used 19 vCPU-minutes."]}}